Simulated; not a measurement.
{"formula": "Bi2O3", "space_group": "P-42_1c", "property": "point defect", "of": {"defect": "interstitial Li"}, "method": {"name": "HSE06 supercell at one k-point, with the atoms held where r²SCAN left them after a search in PBEsol, and corrected for its size", "program": "VASP 6.6.1, with our DFT code for the band gap and the permittivities, and pydefect 0.10.1 for the correction", "known_error": "This sort of defect wasn't checked systematically, but donors' levels deeper than 0.1 eV were 0.3 eV from measured ones on average, and anion vacancies' 0.5 eV."}, "notes": ["Charges from +1 to −1 were calculated, in a supercell of 60 atoms whose images lie 9.7 Å apart. There, at one mean-value k-point, away from Γ, VASP relaxed eight defect structures with PBEsol, and then, with r²SCAN, the best at each charge that the defect held. A relaxation stops, often at its first step in the second functional, once it is predicted to gain under 4 meV more in the first or 8 meV in the second, and that gain is counted. One that runs out of steps may have up to 50 meV left. The size correction (after Kumagai and Oba) uses a static permittivity of 19 to 42 by axis.", "Only its likeliest places were calculated, so a lower one may have been missed. Only the nearest neighbours are listed, so longer bonds may be left out.", "A shallow level's depth isn't the hybrid's own, since the model takes its mass and permittivity from the study in r²SCAN. In such a compound of Bi, HSE06's gap may be too wide as well as too narrow, and the levels' depths err with it.", "The remaining notes are on the crystal's structure and ground state.", "A real form can lie above another if it is made at high pressure or temperature. DFT can also misrank two forms, as r²SCAN puts rutile above anatase, and hcp Co above bcc.", "With spin–orbit coupling a gap in r²SCAN is usually too narrow, so it needn't be nearer the real one than the gap without."], "caution": "Some of these results are doubtful; see the notes after them.", "values": {"host_band_gap_eV": 2.68, "stable_charges": [1, 0], "transition_levels": [{"charges": "+1/0", "above_valence_band_eV": 2.68, "below_conduction_band_eV": 0.0, "kind": "shallow donor"}]}, "structure": {"cell": {"a": 7.851, "c": 5.637}, "sites": [["Bi", "8e", 0.0271, 0.2586, 0.243], ["O", "4d", 0, 0.5, 0.4018], ["O", "8e", 0.1794, 0.2111, 0.5467]], "relaxed_in": "r²SCAN", "starting_structure": "a measured one from the Crystallography Open Database"}, "ground_state": {"method": "r²SCAN", "program": "our DFT code", "energy_above_hull_meV_per_atom": 8, "magnetic_order": "none"}, "notes_on_the_results": {"notes": ["VASP then ran HSE06 on two of the defect's structures and on the perfect cell, with the atoms held. Those are the states that were stable in r²SCAN or might become so, and the hybrid hasn't tested any other charge. The valence-band top is the perfect cell's highest level, moved by r²SCAN's step from its k-point to the true top, and the gap of 2.7 eV is HSE06's by our DFT code. These values leave out spin–orbit coupling, which narrows the ground state's gap by 0.17 eV.", "As the Fermi level rises through the gap, the defect's charge goes from +1 to 0. (+1/0) is shallow: no deeper state of its electron was found, and a hydrogen-like model with a calculated band mass of 0.35 free-electron masses binds it by under 0.01 eV. No negative state was found to be stable in the gap.", "Counting from the valence-band top, the study from r²SCAN's energies, in the same gap, has (+1/0) shallow, under 0.01 eV from the conduction-band bottom by a hydrogen-like model.", "At a charge of +1, it has 4 O at 1.88 to 2.09 Å.", "In HSE06 some of the charge is in a band at a charge of 0, so that state is left out.", "These further numbers aren't settled. A state at a charge of 0 isn't counted, since some of the charge is in a band. If it is counted, then by HSE06's own states, at +1 and 0, (+1/0) lies 0.46 eV inside the conduction band. The energy of so spread an electron depends on the cell. At its one k-point, the perfect crystal's lowest empty level lies 0.61 eV above the conduction-band bottom, and the electron gains up to 0.13 eV by exchange with itself.", "The remaining notes are on the crystal's structure and ground state.", "The crystal lies 8 meV per atom above another structure of this formula, a measured one (COD 1526458) in space group P2_1/c.", "Without spin–orbit coupling, a wide gap in r²SCAN of an oxide of Bi is typically within about 10% of the measured edge of absorption."]}, "run_times": {"this_property": ["Our DFT code, r²SCAN single point (20 atoms, 24 k-points): 14 s on 4 vCPUs (AMD EPYC).", "Our DFT code, HSE06 single point (20 atoms, 36 k-points): 66 s on 16 vCPUs (AMD EPYC).", "Our DFT code, r²SCAN single point with band energies (20 atoms, 54 k-points, bands at 4 k-points): 16 s on 4 vCPUs (AMD EPYC).", "Our DFT code, r²SCAN DFPT Γ-point phonons, permittivity and Born charges with their ground state (20 atoms, 48 k-points, further k-points of its own for the field's response): 80 s on 16 vCPUs (AMD EPYC).", "pydefect, finite-size charge corrections, 9 runs: 2 s each on 4 vCPUs, summing to 18 s.", "Its runs, timed or not, include those on the perfect crystal, and the semilocal search for the defect's structures."]}}